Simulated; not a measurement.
{"formula": "Rb6SeI2Cl2", "space_group": "C2/m", "property": "orbital make-up of the electronic states", "method": {"name": "r²SCAN+rVV10, with Löwdin's projections of the states", "program": "our DFT code", "known_error": "In our tests on 61 crystals, our DFT code and VASP agreed within 0.05 eV on a centre and 1 point on a share nine times in ten, but another choice of orbitals often changes a share by 10 to 60% of itself, and typically moves a centre by 0.1 eV, or by 0.3 for an early metal's d and 0.7 for a metal's p."}, "notes": ["Our DFT code projects the states on free atoms' orbitals, made orthogonal by Löwdin's method, and our own script averages over energy, so counts and shares are approximate.", "A shell's centre is the mean energy of the middle 80% of its filled states, over all its element's atoms, and its marks are the means around their 10% and 90% points. Its count includes its share of the bonds, so a formally empty shell has one too.", "Energies are from the valence-band top, and states are counted down to −17 eV. A shell may have gaps between its marks, so its centre is a mean and needn't be a level. Weight in a distant band can pull a mark far out, and the centre too.", "The shares of the highest filled and the lowest empty state are means over any states that are degenerate with them. Those within 0.3 eV can differ, since a flatter band nearby can outweigh that state.", "These states are calculated without spin–orbit coupling, which would split I 5p, Rb 4p and Se 4p.", "The remaining notes are on the crystal's structure and ground state.", "The gap in r²SCAN+rVV10 is typically 20 to 30% too narrow, by our tests."], "caution": "Some of these results are doubtful; see the notes after them.", "values": {"filled_shells": {"Rb 4p": {"electrons_per_atom": 6.0, "centre_eV": -11.0, "lower_mark_eV": -11.2, "upper_mark_eV": -10.9}, "Se 4p": {"electrons_per_atom": 5.4, "centre_eV": -0.07, "lower_mark_eV": -0.1, "upper_mark_eV": 0.0}, "I 5p": {"electrons_per_atom": 5.7, "centre_eV": -2.21, "lower_mark_eV": -2.5, "upper_mark_eV": -1.9}, "Cl 3p": {"electrons_per_atom": 5.8, "centre_eV": -3.16, "lower_mark_eV": -3.3, "upper_mark_eV": -3.1}}, "shares_within_0.3_eV_of_the_valence_band_top_percent": {"Se 4p": 89, "I 5p": 1, "the rest": 10}, "shares_within_0.3_eV_of_the_conduction_band_bottom_percent": {"Se 4p": 2, "I 5p": 1, "Cl 3p": 1, "the rest": 97}, "shares_of_the_highest_filled_state_percent": {"Se 4p": 89, "I 5p": 2, "the rest": 8}, "shares_of_the_lowest_empty_state_percent": {"the rest": 100}}, "structure": {"cell": {"a": 8.354, "b": 14.65, "c": 8.838, "beta": 108.99}, "sites": [["Rb", "4i", 0.2494, 0, 0.7843], ["Rb", "8j", 0.2272, 0.172, 0.2053], ["Se", "2a", 0, 0, 0], ["I", "4h", 0, 0.1716, 0.5], ["Cl", "4g", 0, 0.3391, 0]], "relaxed_in": "r²SCAN+rVV10", "starting_structure": "a calculated one from the Alexandria database"}, "ground_state": {"method": "r²SCAN+rVV10", "program": "our DFT code", "energy_above_hull_meV_per_atom": 63, "magnetic_order": "none"}, "notes_on_the_results": {"notes": ["The highest energy at which Rb 4p holds most of the states is −10.80 eV, and the next band begins 1.05 eV above that.", "The rest of the states lies in shells that aren't named, such as most elements' outer s, or in no orbital, as between the atoms. At the conduction-band bottom it is so large that the named shells are a poor description. Most metals' empty p shells aren't projected on, so their neighbours' counts and shares take in part of that weight."]}, "run_times": {"this_property": ["Our DFT code, r²SCAN+rVV10 single point with density of states (11 atoms, 48 k-points, 448-point k-mesh for the density of states): 28 s on 16 vCPUs (AMD EPYC)."]}}